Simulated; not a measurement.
{"material": "amorphous SiO₂/largely crystalline HfO₂ with an oxide layer of 50% Ge and 50% Y", "family": "dipole layers between amorphous silica and largely crystalline hafnia", "design": {"dopant": "Y", "codopant": "Ge", "share": 50}, "added_cations_1e14_per_cm2": {"Ge": 3.63, "Y": 3.63}, "method": "Learned potentials made this structure. NEP89 quenched the two films, and PET-MAD relaxed them, and then, with every mass set to 25 u, melted the middle of the stack at 5000 K, held it at 3200 K for 4.5 ps, cooled it to 1400 K in 9 ps and then to 100 K, and relaxed it. r²SCAN at 500 eV (PAW, Γ point, dipole correction) then relaxed it for up to 12 steps, towards 0.12 eV/Å. Atoms tagged 0 stayed where the potentials put them, and those tagged 2 moved as one body. The undoped stacks' and crystalline oxides' values were calculated beforehand in the DFT code, with the same PAW files. A threshold shift is the vacuum step of a blank, which is the same stack with a layer of HfO₂, less this stack's.", "check_against_measurements": "This method missed its check: for six elements, differences between mean shifts were 0.32 V off, where 0.25 was allowed and predicting no change gives 0.44. That supports a large change's direction, and not its size. The other quantities are unchecked. No measured shift was compared for Ge. Measured with Y alone, in other stacks: −0.14 V for 0.1 nm of its oxide, and −0.22 V for 0.7 nm (Zheng et al., IEEE Transactions on Electron Devices, 2022).", "limits": "There is no silicon channel, gate metal or fixed charge, and the layer was put at the interface by hand. The potentials have no explicit long-range electrostatics. PET-MAD's energies favour large dipoles more than r²SCAN's do, so it probably exaggerates differences between layers. The slab's free faces can set its gap. The melt's height is fixed by an assumed volume for each oxide, which the added thickness mostly repeats.", "note": "This is one small glass. Its step scatters from glass to glass by 0.6 to 1.2 V, depending on the layer, so only the mean of many is a prediction. A state's shares are as the DFT code divides it among the atoms, and another division would give other shares.", "zero_of_the_shifts": "The blank only adds HfO₂ to HfO₂, which should shift nothing, yet its vacuum step lies 0.26 ± 0.05 V from that of the stack with no layer, for an unknown cause. So the zero of these shifts is unsure by about that much, and those from the blank were mostly more negative than the measured ones. This layer's mean shift is negative from the blank and positive from the stack with no layer, so the calculation doesn't show which way it moves a threshold.", "threshold_shift_of_all_cells_V": {"mean": -0.162, "standard_error": 0.073, "cells": 127, "mean_from_the_stack_with_no_layer": 0.098}, "r2SCAN": {"vacuum_step_hafnia_less_silica_eV": -2.246, "slab_gap_eV": 3.571, "highest_filled_state_shares": {"O": 0.95, "Si": 0.01, "Hf": 0.0, "Ge": 0.02, "Y": 0.02}, "lowest_empty_state_shares": {"O": 0.49, "Si": 0.01, "Hf": 0.38, "Ge": 0.1, "Y": 0.01}, "threshold_shift_V": 1.699, "largest_force_left_eV_per_angstrom": 0.103, "dopants": {"Ge": {"effective_coordination_number": 4.09, "oxygen_bond_angstrom": 1.765, "share_of_its_oxygens_on_Si": 0.27, "share_of_its_oxygens_on_Hf": 0.47}, "Y": {"effective_coordination_number": 4.5, "oxygen_bond_angstrom": 2.219, "share_of_its_oxygens_on_Si": 0.53, "share_of_its_oxygens_on_Hf": 0.41}}, "Si_O_Si_bridges": 39, "oxygens_on_one_Si": 18, "O_O_bonds": 0}, "structure_from_the_learned_potentials": {"cell_angstrom": [10.5, 10.5, 29.0], "elements": "O O Si Si O O O O O Si O O O Si Si Si O O Si O Si O O Si O Si O Si O O O O O O O Si Si O Si O Si Si Si O O O Si Si O Si O O O O Si O O Si O O O O O O Si O O O O O Si O Hf O O O O Hf Hf Hf O O O O O Hf O Hf O Hf O O O O Hf Hf O O Hf O O O Hf Hf Hf O O O O Hf O O Hf O O Hf Hf O O O O O O O O Hf O Hf O O O O Hf O O O Hf Hf O Hf O O Hf O Ge Ge Y O O O O O O O O O O Y Y O Ge O Ge O O Y", "tags": "0101110001010011111010110011101101100000001000010100000110111011010100112212122211112121211122221212111212221122211211221221111211121221222112121111111111111111111111", "positions_angstrom": [[4.548, 9.423, 6.172], [9.913, 3.531, 9.207], [1.286, 8.733, 8.781], [0.723, 2.634, 9.611], [9.387, 3.45, 15.144], [5.772, 0.906, 12.26], [8.358, 1.677, 8.342], [8.595, 7.397, 7.635], [8.01, 4.345, 7.447], [4.337, 5.85, 10.071], [7.079, 8.586, 5.682], [0.724, 1.933, 11.05], [4.397, 6.359, 8.559], [4.321, 5.8, 7.062], [5.392, 8.3, 11.475], [7.613, 9.68, 15.686], [8.947, 8.799, 9.917], [6.578, 5.747, 17.768], [9.038, 4.821, 14.417], [0.946, 1.65, 8.324], [9.349, 7.465, 9.133], [2.76, 8.645, 8.093], [6.194, 1.245, 9.699], [0.388, 7.077, 13.89], [8.089, 6.135, 5.456], [7.242, 4.876, 6.103], [4.333, 8.369, 12.727], [5.162, 0.7, 10.787], [5.438, 6.827, 10.802], [6.336, 0.711, 5.2], [4.803, 9.597, 10.548], [2.935, 6.216, 10.814], [6.229, 2.314, 7.239], [6.719, 8.848, 12.181], [0.541, 5.202, 11.532], [0.662, 1.818, 6.713], [0.393, 9.435, 6.106], [3.767, 2.085, 8.174], [6.037, 2.273, 5.642], [2.039, 2.406, 6.137], [8.977, 3.139, 7.911], [6.831, 1.205, 8.24], [3.61, 2.918, 9.612], [0.237, 0.528, 5.807], [6.647, 10.227, 7.619], [4.456, 2.57, 5.501], [3.451, 2.866, 6.756], [9.564, 5.863, 11.692], [1.895, 8.942, 5.664], [2.062, 5.528, 12.011], [9.952, 2.892, 6.628], [6.951, 3.549, 5.13], [3.434, 4.455, 7.039], [9.718, 8.455, 5.513], [8.378, 7.651, 6.048], [3.872, 1.74, 10.729], [2.109, 3.514, 9.665], [3.227, 8.516, 6.519], [9.804, 7.298, 12.6], [2.576, 6.692, 16.132], [1.798, 6.849, 13.047], [3.613, 6.975, 6.192], [4.903, 1.32, 14.877], [4.559, 4.217, 9.984], [6.135, 9.835, 6.122], [8.942, 6.24, 10.248], [0.512, 7.299, 8.958], [8.757, 4.92, 12.775], [0.296, 9.447, 7.719], [5.799, 5.492, 6.496], [7.912, 3.013, 19.284], [1.538, 9.398, 10.194], [1.453, 0.118, 22.34], [5.287, 8.872, 21.861], [6.487, 7.041, 20.149], [0.084, 0.122, 23.813], [8.589, 9.15, 19.523], [9.29, 1.868, 23.44], [1.452, 7.118, 22.339], [9.29, 8.866, 23.443], [9.174, 3.895, 18.825], [6.514, 3.286, 16.129], [1.007, 0.014, 20.058], [3.785, 0.38, 19.797], [5.333, 7.121, 23.819], [5.143, 10.102, 13.592], [8.144, 0.118, 23.868], [5.089, 5.415, 19.561], [2.564, 1.868, 22.056], [7.58, 7.476, 18.517], [9.29, 6.81, 19.258], [2.831, 4.307, 12.656], [0.085, 7.121, 23.813], [8.144, 3.619, 23.867], [4.037, 8.867, 23.444], [6.701, 7.118, 22.345], [1.236, 7.107, 20.169], [0.037, 5.374, 21.856], [10.472, 9.592, 16.272], [7.812, 1.868, 22.057], [8.83, 1.142, 12.265], [8.694, 1.648, 19.776], [7.776, 0.16, 18.526], [1.452, 3.618, 22.339], [4.801, 9.014, 19.722], [8.144, 7.117, 23.87], [5.333, 0.12, 23.818], [7.813, 5.369, 22.056], [4.486, 1.49, 17.576], [0.068, 5.272, 19.637], [7.815, 8.868, 22.057], [5.333, 3.62, 23.819], [4.036, 5.368, 23.445], [1.524, 2.039, 18.126], [1.017, 3.557, 20.276], [4.037, 1.867, 23.446], [5.09, 1.91, 19.75], [6.386, 0.214, 20.201], [0.038, 8.873, 21.856], [5.286, 5.373, 21.862], [1.154, 5.476, 18.095], [0.084, 3.62, 23.811], [2.892, 3.619, 23.867], [6.206, 9.03, 18.329], [4.243, 3.647, 19.867], [0.222, 1.824, 19.622], [9.688, 0.533, 17.704], [6.702, 0.117, 22.346], [3.318, 9.014, 18.175], [6.792, 2.165, 18.401], [6.322, 9.16, 14.945], [2.892, 0.118, 23.868], [2.748, 0.444, 17.898], [0.037, 1.873, 21.854], [2.566, 8.869, 22.053], [3.882, 5.36, 17.859], [9.289, 5.368, 23.441], [6.701, 3.619, 22.345], [5.286, 1.874, 21.861], [2.436, 7.036, 18.127], [6.822, 3.772, 20.216], [2.891, 7.118, 23.866], [10.498, 8.676, 19.718], [2.564, 5.369, 22.055], [0.013, 1.289, 12.54], [5.743, 1.758, 16.331], [8.814, 9.478, 11.922], [4.932, 5.34, 15.288], [3.946, 7.088, 19.692], [0.982, 2.054, 13.833], [8.948, 10.105, 14.911], [2.636, 3.642, 15.612], [8.292, 8.74, 16.88], [0.54, 8.315, 14.849], [0.73, 8.487, 17.844], [7.039, 0.521, 16.546], [0.395, 10.064, 12.661], [2.245, 9.112, 12.117], [3.162, 2.401, 13.571], [10.377, 5.756, 14.647], [6.431, 5.027, 16.112], [7.775, 5.584, 15.172], [3.383, 5.156, 16.132], [3.261, 0.215, 13.208], [1.572, 0.306, 16.215], [0.653, 2.576, 15.976]]}, "structure_after_r2SCAN": {"cell_angstrom": [10.5, 10.5, 29.0], "elements": "O O Si Si O O O O O Si O O O Si Si Si O O Si O Si O O Si O Si O Si O O O O O O O Si Si O Si O Si Si Si O O O Si Si O Si O O O O Si O O Si O O O O O O Si O O O O O Si O Hf O O O O Hf Hf Hf O O O O O Hf O Hf O Hf O O O O Hf Hf O O Hf O O O Hf Hf Hf O O O O Hf O O Hf O O Hf Hf O O O O O O O O Hf O Hf O O O O Hf O O O Hf Hf O Hf O O Hf O Ge Ge Y O O O O O O O O O O Y Y O Ge O Ge O O Y", "tags": "0101110001010011111010110011101101100000001000010100000110111011010100112212122211112121211122221212111212221122211211221221111211121221222112121111111111111111111111", "positions_angstrom": [[4.548, 9.423, 6.172], [9.904, 3.522, 9.212], [1.286, 8.733, 8.781], [0.709, 2.622, 9.598], [9.085, 3.196, 14.938], [5.604, 0.794, 12.259], [8.358, 1.677, 8.342], [8.595, 7.397, 7.635], [8.01, 4.345, 7.447], [4.308, 5.787, 10.044], [7.079, 8.586, 5.682], [0.703, 1.858, 11.007], [4.397, 6.359, 8.559], [4.321, 5.8, 7.062], [5.277, 8.216, 11.376], [7.142, 9.382, 15.517], [8.912, 8.682, 10.016], [6.211, 5.502, 17.496], [8.798, 4.573, 14.193], [0.946, 1.65, 8.324], [9.338, 7.424, 9.121], [2.76, 8.645, 8.093], [6.172, 1.261, 9.698], [0.218, 6.784, 13.802], [8.089, 6.135, 5.456], [7.242, 4.876, 6.103], [4.082, 8.243, 12.491], [5.122, 0.636, 10.732], [5.43, 6.718, 10.789], [6.336, 0.711, 5.2], [4.881, 9.533, 10.406], [2.878, 6.147, 10.752], [6.229, 2.314, 7.239], [6.511, 8.745, 12.259], [0.471, 5.044, 11.401], [0.662, 1.818, 6.713], [0.393, 9.435, 6.106], [3.767, 2.085, 8.174], [6.037, 2.273, 5.642], [2.039, 2.406, 6.137], [8.977, 3.139, 7.911], [6.831, 1.205, 8.24], [3.588, 2.883, 9.606], [0.237, 0.528, 5.807], [6.647, 10.227, 7.619], [4.456, 2.57, 5.501], [3.451, 2.866, 6.756], [9.478, 5.681, 11.53], [1.895, 8.942, 5.664], [1.986, 5.386, 11.89], [9.952, 2.892, 6.628], [6.951, 3.549, 5.13], [3.434, 4.455, 7.039], [9.718, 8.455, 5.513], [8.378, 7.651, 6.048], [3.824, 1.686, 10.709], [2.094, 3.495, 9.678], [3.227, 8.516, 6.519], [9.691, 7.068, 12.496], [2.17, 6.507, 15.831], [1.66, 6.618, 13.012], [3.613, 6.975, 6.192], [4.564, 1.092, 14.758], [4.551, 4.167, 9.962], [6.135, 9.835, 6.122], [8.905, 6.107, 10.093], [0.512, 7.299, 8.958], [8.626, 4.704, 12.549], [0.296, 9.447, 7.719], [5.799, 5.492, 6.496], [7.365, 2.863, 18.917], [1.515, 9.433, 10.18], [0.881, -0.121, 22.048], [4.716, 8.633, 21.569], [5.948, 6.793, 19.881], [-0.487, -0.118, 23.521], [8.033, 8.888, 19.359], [8.718, 1.628, 23.148], [0.88, 6.879, 22.047], [8.718, 8.627, 23.151], [8.581, 3.792, 18.467], [6.038, 3.138, 15.738], [0.529, -0.233, 19.831], [3.264, 0.144, 19.532], [4.761, 6.882, 23.527], [4.854, 9.924, 13.479], [7.573, -0.122, 23.576], [4.573, 5.187, 19.287], [1.993, 1.629, 21.764], [7.081, 7.233, 18.281], [8.816, 6.608, 18.96], [2.783, 4.183, 12.515], [-0.486, 6.881, 23.521], [7.573, 3.379, 23.575], [3.465, 8.627, 23.152], [6.13, 6.879, 22.053], [0.703, 6.878, 19.876], [-0.534, 5.134, 21.564], [10.041, 9.39, 16.016], [7.241, 1.629, 21.765], [8.69, 1.096, 12.138], [8.142, 1.521, 19.444], [7.287, -0.106, 18.332], [0.881, 3.379, 22.047], [4.264, 8.77, 19.431], [7.572, 6.878, 23.578], [4.761, -0.12, 23.526], [7.242, 5.13, 21.764], [4.008, 1.256, 17.336], [-0.431, 5.043, 19.321], [7.244, 8.628, 21.765], [4.762, 3.38, 23.527], [3.465, 5.128, 23.153], [1.044, 1.807, 17.88], [0.422, 3.308, 19.979], [3.466, 1.627, 23.154], [4.545, 1.699, 19.462], [5.866, 0.029, 19.913], [-0.534, 8.633, 21.564], [4.715, 5.133, 21.57], [0.698, 5.206, 17.789], [-0.487, 3.38, 23.519], [2.32, 3.38, 23.575], [5.706, 8.799, 18.082], [3.688, 3.431, 19.561], [-0.304, 1.522, 19.326], [9.297, 0.113, 17.699], [6.13, -0.122, 22.054], [2.845, 8.78, 17.872], [6.24, 1.993, 18.028], [5.784, 8.858, 14.932], [2.321, -0.122, 23.576], [2.279, 0.214, 17.617], [-0.534, 1.634, 21.562], [1.994, 8.629, 21.761], [3.506, 5.216, 17.544], [8.717, 5.128, 23.149], [6.129, 3.379, 22.053], [4.714, 1.634, 21.569], [1.949, 6.806, 17.825], [6.257, 3.52, 19.909], [2.32, 6.878, 23.574], [9.968, 8.463, 19.4], [1.993, 5.129, 21.763], [-0.13, 1.222, 12.422], [5.396, 1.593, 16.201], [8.605, 9.406, 12.001], [4.704, 5.422, 15.005], [3.402, 6.854, 19.434], [0.843, 2.023, 13.684], [8.448, 9.719, 14.637], [2.516, 3.512, 15.349], [7.854, 8.503, 16.719], [0.224, 8.066, 14.717], [0.285, 8.228, 17.553], [6.704, 0.307, 16.327], [0.184, 9.998, 12.698], [1.944, 8.894, 12.115], [3.036, 2.222, 13.307], [10.186, 5.436, 14.509], [6.146, 4.869, 15.807], [7.544, 5.375, 14.914], [3.16, 5.08, 15.782], [3.003, 0.035, 13.035], [1.094, 0.117, 15.963], [0.497, 2.652, 15.73]]}, "run_times": ["melt and quench of 2 cells with the learned potential PET-MAD, 64 runs (166 atoms): 2,985 to 5,822 s each on 4 vCPUs (AMD EPYC, Intel Xeon).", "r²SCAN relaxation, 128 runs (166 atoms): 103 to 894 s each on 16 vCPUs (AMD EPYC, Intel Xeon).", "HSE06 single point, 4 runs (166 atoms): 470 to 863 s each on 16 vCPUs (AMD EPYC, Intel Xeon)."]}